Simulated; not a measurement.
{"formula": "BiIrS", "space_group": "P2_13", "property": "Seebeck coefficient against doping and temperature", "of": {"carriers": "holes"}, "method": {"name": "Boltzmann equation at a constant relaxation time, on HSE06's bands with spin–orbit coupling, as our own script fitted them to its levels and r²SCAN's", "program": "The DFT code and BoltzTraP2 26.3.1", "known_error": "In our tests on 16 doped crystals with gaps under 1 eV in r²SCAN, it missed 66 measured coefficients by 20 μV/K in the median, and nine in ten by under 70."}, "notes": ["BoltzTraP2 interpolated the bands from 261 k-points that symmetry leaves distinct, and misses further points near the edges by about 3 meV.", "Each mass is that of one parabolic band with as many holes and the same conductivity or Seebeck coefficient. Those are of the holes alone, and count the undoped crystal's own among them.", "While one sign of carrier conducts, the coefficient depends on how the relaxation time changes with energy, and not on its length. The second set of values has scattering in proportion to the density of states, which in doped crystals missed measurements by more, nearly always falling short, and sometimes had the wrong sign.", "The highest power factor is sought among the dopings of 10¹⁷ to 10²¹ per cm³ that give the coefficient the carriers' own sign, and leave the Fermi level within 0.5 eV of the gap.", "Doping only moves the Fermi level in the static crystal's bands, which is crude at 10²¹ per cm³. Phonon drag and polarons are left out, and whether the crystal can be so doped or so heated isn't calculated.", "The remaining notes are on the crystal's structure and ground state.", "Without spin–orbit coupling, the gap in r²SCAN of a compound of Pb, Bi or Po can be far wider than the real one, as it is in PbTe and Bi₂Te₃.", "With spin–orbit coupling a gap in r²SCAN is usually too narrow, so it needn't be nearer the real one than the gap without."], "caution": "Some of these results are doubtful; see the notes after them.", "values": {"net_doping_per_cm3": [1e+18, 1e+19, 1e+20, 1e+21], "seebeck_coefficient_microvolt_per_K": {"300 K": [522, 326, 147, 45], "600 K": [620, 422, 232, 80], "900 K": [656, 477, 283, 109]}, "seebeck_coefficient_with_scattering_by_density_of_states_microvolt_per_K": {"300 K": [465, 270, 97, 9], "600 K": [554, 356, 167, 32], "900 K": [598, 411, 217, 55]}, "conductivity_over_relaxation_time_1e18_per_ohm_m_s": {"300 K": [0.072, 0.71, 6.8, 48], "600 K": [0.061, 0.61, 5.9, 44], "900 K": [0.053, 0.51, 5.0, 39]}, "undoped_seebeck_coefficient_microvolt_per_K": {"600 K": 364, "900 K": 247}, "undoped_seebeck_coefficient_with_scattering_by_density_of_states_microvolt_per_K": {"600 K": 506, "900 K": 415}, "undoped_conductivity_over_relaxation_time_1e18_per_ohm_m_s": {"600 K": 0.00012, "900 K": 0.011}, "undoped_carriers_of_each_sign_per_cm3": {"600 K": 1300000000000000.0, "900 K": 1.4e+17}, "fermi_level_below_the_valence_band_top_eV": {"300 K": [-0.09, -0.03, 0.05, 0.22], "600 K": [-0.25, -0.13, 0.01, 0.21], "900 K": [-0.42, -0.25, -0.06, 0.18]}, "conductivity_mass_in_electron_masses": {"300 K": [0.39, 0.4, 0.42, 0.59], "600 K": [0.46, 0.46, 0.48, 0.64], "900 K": [0.55, 0.55, 0.57, 0.73]}, "seebeck_mass_in_electron_masses": {"300 K": [1.3, 1.3, 1.3, 1.5], "600 K": [1.3, 1.3, 1.4, 1.4], "900 K": [1.4, 1.4, 1.4, 1.3]}, "highest_power_factor_over_relaxation_time_1e10_W_per_m_K2_s": {"300 K": 15, "600 K": 38, "900 K": 55}, "doping_at_that_power_factor_per_cm3": {"300 K": 1e+20, "600 K": 3e+20, "900 K": 4e+20}, "seebeck_coefficient_at_that_power_factor_microvolt_per_K": {"300 K": 137, "600 K": 146, "900 K": 168}, "gap_of_these_bands_eV": 1.2}, "structure": {"cell": {"a": 6.185}, "sites": [["Bi", "4a", 0.3711, 0.3711, 0.3711], ["Ir", "4a", 0.0217, 0.0217, 0.0217], ["S", "4a", 0.6175, 0.6175, 0.6175]], "relaxed_in": "r²SCAN", "starting_structure": "a calculated one from the Materials Project"}, "ground_state": {"method": "r²SCAN", "program": "dft", "energy_above_hull_meV_per_atom": 0, "magnetic_order": "none"}, "notes_on_the_results": {"notes": ["The bands are r²SCAN's, corrected by a fit to HSE06's own levels at 34 k-points. Near the edges the fit misses a point that is left out of it by about 6 meV, on average.", "The bands have a gap of 1.20 eV, against a gap of 0.79 eV in r²SCAN with spin–orbit coupling.", "Within 0.3 eV of their top, the valence bands have maxima at a point near k = (0.37, 0, 0.33) (12 valleys, with one spin). Here k is in the reciprocal axes of the conventional cell. Valleys with a barrier of under 15 meV between them count as one. Where the coupling parts the spins, a valley that is named for a point may lie beside it.", "The undoped crystal's own electrons and holes change the coefficient by 10 μV/K or more up to 10¹⁸ per cm³ at 900 K, and the second set's often at heavier doping and lower temperature too. Those values hang on the gap, and on giving electrons and holes the same relaxation time.", "The undoped values hang on the gap, and the coefficient above all on the assumption that electrons and holes have the same relaxation time. At 600 K they hold only for a perfect crystal, since a real one's defects can outnumber so few carriers. At 600 K the coefficient can be tens of μV/K off, since the sums count no state over 18 kT from the Fermi level. At 300 K the gap is too wide for the sums to give them."]}, "run_times": {"this_property": ["r²SCAN+SOC single point with band energies, 7 runs (12 atoms, 54 k-points): from 14 s (bands at 7 k-points) to 46 s (bands at 68 k-points) on 16 vCPUs (AMD EPYC), summing to 3.8 min.", "r²SCAN+SOC single point with band energies, 2 runs (12 atoms, 54 k-points): 27 s (bands at 2 k-points) and 30 s (bands at 4 k-points) on 4 vCPUs (AMD EPYC).", "Gaussian-process model of a hybrid's correction to the bands, 3 runs: 2 to 3 s each on 4 vCPUs (AMD EPYC), summing to 8 s.", "HSE06+SOC single point with band energies, 3 runs (12 atoms, 3×3×3 k-mesh, light settings): from 2.0 min (bands at 9 k-points) to 2.5 min (bands at 12 k-points) on 32 vCPUs (AMD EPYC), summing to 6.6 min.", "BoltzTraP2, band interpolation and Boltzmann transport (12 atoms, 18 bands, 261 irreducible k-points): 14 s on 4 vCPUs (AMD EPYC).", "BoltzTraP2, band interpolation and search for valleys (12 atoms, 18 bands, 261 irreducible k-points): 11 s on 4 vCPUs (AMD EPYC).", "Together these used 4.6 vCPU-hours."]}}